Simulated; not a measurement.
{"property": "adsorption energy", "adsorbate": "AlMe2Cl", "adsorbate_name": "chlorodimethylaluminium", "adsorbate_formula": "C2H6AlCl", "surface": "bare tetragonal SrTiO₃(001), TiO₂-ended", "series": ["Adsorption of the methylaluminium chlorides on bare tetragonal SrTiO₃(001), TiO₂-ended, changing the number of Cl", "Adsorption of compounds of Al on bare tetragonal SrTiO₃(001), TiO₂-ended, changing the ligands", "Adsorption of AlMe2Cl on bare TiO₂ and SrTiO₃, changing the form and face"], "definition": "The energy of the slab with one adsorbate, less those of the relaxed clean slab and the free adsorbate, so that a negative one means binding. It has no zero-point, thermal or spin–orbit term.", "method": "Plane-wave PAW DFT, with a dipole correction and Gaussian smearing of 0.01 eV, extrapolated to none. r²SCAN+rVV10 relaxed the slabs at a cutoff of 570 eV with a shifted 2×2 mesh. rev-vdW-DF2, RPBE-D3, HSE06-D3 and ωB97M-V are self-consistent single points on those structures, at 510 eV (570 for ωB97M-V). D3 is the dftd3 library's, with zero damping for RPBE and Becke–Johnson damping for HSE06. The free adsorbate is in a box, at Γ, relaxed from a conformer that the learned potential OrbMol chose. The DFT code's cutoffs are the middle of a smooth edge, and its single points have its search for lower electronic states. The slab's runs have no spin, and that with the adsorbate was tested for a magnetic state.", "slab": "The slab was cut from the bulk crystal, with 5 planes, of which the lowest 2 are held. Its back is bare and relaxed. Its cell has 24 Ti, 64 O and 16 Sr, and one adsorbate on one side, which is 0.83 per nm².", "search": "The learned potential PET-MAD with D3 and another learned potential proposed poses from 240 starts and 48 further moves. DFT took a few steps in 13 trials, and went on to relax 3. The search was for the whole molecule, and didn't look for its reactions, whose products may lie much lower. Starts were put in contact, so a barrier may lie between the gas and a structure here.", "known_errors": "Against 25 measured energies of small molecules on bare MgO, TiO₂ and ZnO, r²SCAN+rVV10 passed our check. It missed them by 0.12 eV on average (20% of their mean), always binding too strongly, and changes between like cases by 0.08 eV (23%). The other methods' errors in the energies were 9% in rev-vdW-DF2, 17% in RPBE-D3, 24% in HSE06-D3 and 19% in ωB97M-V. None of those adsorbates had Al or Cl, so this case counts as unchecked. In 76 adsorptions of molecules on silicon and, less often, its oxide and nitride, mostly weak ones, the mean differences from our values corrected to CCSD(T) were 8% (0.05 eV) for r²SCAN+rVV10, 10% for rev-vdW-DF2, 12% for ωB97M-V, 15% for RPBE-D3 and 17% for HSE06-D3. In 70 random cases, two searches that were at least as thorough as this one differed by over 0.05 eV in five (by up to 1.2 eV, or about 50%), and in a sixth only one of them found a minimum with the molecule whole. So a lower structure is missed in a few per cent or more. In 25 cases, 1.3 to 2 times the area moved the energy by 0.02 eV on average (1%), and 0.19 at most. In 27 cases on nine crystalline faces, a slab half as thick again moved it by 0.01 eV on average (1%) and 0.08 at most, but on rutile TiO₂(110) the thickness moved it by up to 0.3 eV (12%).", "notes": ["This slab is the plain cut of the crystal's low-temperature form, and leaves out any reconstruction of the real face.", "The energies count from a single molecule, but its vapour can be largely dimers or larger clusters, from which it would bind less strongly."], "doubts": ["Some of these results are doubtful; see the notes after them."], "adsorption_energy_eV": {"r²SCAN+rVV10": -2.85, "rev-vdW-DF2": -2.36, "RPBE-D3": -2.31, "HSE06-D3": -3.14, "ωB97M-V": -2.93}, "agreement": "The 5 functionals agree on the sign. They span 0.83 eV, or 29% of r²SCAN+rVV10's value.", "the_same_from_half_of_[AlMe2Cl]2_eV": {"r²SCAN+rVV10": -2.13, "rev-vdW-DF2": -1.72, "RPBE-D3": -1.73, "HSE06-D3": -2.43, "ωB97M-V": -2.24}, "lower_product_from_another_start": {"about": "So in r²SCAN+rVV10 the whole adsorbate is at best metastable. The barrier to this wasn't calculated and may be high, and other products may lie lower.", "binding": "It is split into CH3Al (bonded to the surface's O and Sr), CH3 (bonded to the surface's Ti) and Cl (bonded to the surface's Ti). Within the adsorbate 1 Al–C and 1 Al–Cl bonds opened. Within the slab 1 Ti–O bond opened.", "energy_from_the_same_zero_eV": {"r²SCAN+rVV10": -3.47, "rev-vdW-DF2": -3.02, "RPBE-D3": -3.09, "HSE06-D3": -3.76, "ωB97M-V": -3.65}}, "in_r²SCAN+rVV10": {"geometry": {"about": "A bond here is a distance within 0.4 Å of the sum of two covalent radii, or 0.3 Å with H.", "binding": "2 of its C are each bonded to 1 Ti of the surface; its Al is bonded to 3 O of the surface; its Cl is bonded to 1 Ti of the surface.", "bonds_to_the_surface": {"adsorbate C (which had bonds to 1 Al and 3 H) to surface Ti (which had bonds to 5 O)": {"ang": [2.24, 2.25], "bond_index_ICOBI": [0.45, 0.5]}, "adsorbate Al (which had bonds to 2 C and 1 Cl) to surface O (which had bonds to 2 Sr and 2 Ti)": {"ang": [1.88, 1.9, 1.96], "bond_index_ICOBI": [0.41, 0.49, 0.42]}, "adsorbate Cl (which had bonds to 1 Al) to surface Ti (which had bonds to 5 O)": {"ang": [2.81], "bond_index_ICOBI": [0.22]}}, "height_of_its_lowest_Al_over_the_outermost_O_and_Ti_ang": 1.12, "its_most_changed_bonds_free_and_adsorbed_ang": {"Al–C": [[1.937, 2.297], [1.937, 2.226]], "Al–Cl": [[2.112, 2.323]]}, "angles_free_and_adsorbed_deg": {"at its bonded Al": [[116.4, 116.5, 127.1], [87.8, 88.8, 104.5]]}, "largest_move_in_the_slab_but_for_H_ang": {"O": 0.55}, "shortest_distance_to_its_periodic_images_ang": 6.65}, "parts_of_the_energy_eV": {"straining_the_slab": 2.36, "straining_the_adsorbate": 3.4, "joining_the_two_in_those_shapes": -8.61}, "rVV10's_term_within_the_whole_eV": -0.5, "bader_charges_e": {"net_on_the_adsorbate's_atoms": 0.47, "at_its_closest_bonds_before_and_after": {"adsorbate C (which had bonds to 1 Al and 3 H)": [-0.77, -0.68], "adsorbate Al (which had bonds to 2 C and 1 Cl)": [2.36, 2.53], "surface O (which had bonds to 2 Sr and 2 Ti)": [-1.25, -1.45], "adsorbate Cl (which had bonds to 1 Al)": [-0.85, -0.82]}}, "dipole_of_the_free_adsorbate_debye": 2.09, "shift_of_the_vacuum_level_on_adsorption_eV": 0.43, "structure": {"about": "In Å, from the slab's nearest atom, with z along the outward normal.", "cell_ang": [[11.005, 0.0, 0.0], [0.0, 11.005, 0.0], [0.0, 0.0, 29.0]], "adsorbate": ["Al 1.05 -0.93 1.25", "C 1.30 0.97 2.37", "H 2.33 1.30 2.55", "H 1.03 0.36 3.23", "H 0.62 1.83 2.44", "C -0.90 -1.27 2.42", "H -1.31 -0.36 2.87", "H -0.12 -1.66 3.10", "H -1.65 -2.07 2.48", "Cl 2.70 -1.88 2.58"], "nearest_atoms_of_the_slab": ["O 0.00 0.00 0.00", "O 0.48 -2.52 0.38", "O 2.53 -0.31 0.13", "Ti 1.32 1.55 0.21", "Ti -1.54 -1.33 0.27", "O 0.03 2.83 0.12", "O -2.64 -2.83 0.14", "O 2.81 2.66 0.15", "Ti 4.01 -1.55 0.12", "O 2.96 -2.95 -0.17", "O -2.79 -0.04 0.17", "Sr 1.32 -1.41 -1.84", "Ti 1.33 -4.21 0.05", "O 5.62 -2.71 0.23", "O 1.39 1.42 -1.80", "O -1.35 -1.45 -1.77"]}}, "orbital_levels_from_the_vacuum_eV": {"about": "A thin slab's edges differ from a thick crystal's, and may be those of either face. An empty level within 1.2 eV of the vacuum is left out.", "r²SCAN+rVV10": {"clean_slab_over_the_whole_zone": {"highest_filled": -5.5, "lowest_empty": -3.78}, "free_adsorbate": {"highest_filled": -6.88}, "clean_slab_on_the_mesh": {"highest_filled": -5.65, "lowest_empty": -3.76}, "with_the_adsorbate_on_the_mesh": {"highest_filled": -6.08, "lowest_empty": -4.21, "shares_of_those_on_the_adsorbate": [0.0, 0.0]}}, "HSE06": {"clean_slab_over_the_whole_zone": {"highest_filled": -6.16, "lowest_empty": -3.3}, "free_adsorbate": {"highest_filled": -7.51}, "clean_slab_on_the_mesh": {"highest_filled": -6.31, "lowest_empty": -3.28}, "with_the_adsorbate_on_the_mesh": {"highest_filled": -6.8, "lowest_empty": -3.77, "shares_of_those_on_the_adsorbate": [0.0, 0.0]}}}, "notes_on_the_results": {"doubts": ["It counts as whole, but has 1 Al–C bond stretched by over 18%, and so has gone part of the way to a reaction."]}, "runs_below": "They are those on the slab with its adsorbate, and any that ran out of memory. The references' had like inputs, and are left out with their warnings. The first steps were stopped after six on purpose, which the DFT code can call a failure.", "run_times": ["relaxations with a learned potential, and not DFT (114 atoms): 47 s on one shared H100.", "search for poses with the learned potential PET-MAD-S 1.6.0 and D3 (114 atoms): 1,471 s on 16 vCPUs (Intel Xeon).", "r²SCAN+rVV10 first steps from several poses in the DFT code, 4 runs (114 atoms): 475 to 986 s each on 8 vCPUs (AMD EPYC).", "r²SCAN+rVV10 relaxation, 3 runs (114 atoms): 336 to 538 s each on 8 vCPUs (AMD EPYC).", "r²SCAN+rVV10 single point, 2 runs (114 atoms): 505 to 834 s each on 16 vCPUs (Intel Xeon).", "rev-vdW-DF2 and RPBE single points, 2 runs (114 atoms): 110 to 140 s each on 8 vCPUs (AMD EPYC, Intel Xeon).", "run in the DFT code that needed more memory, 7 runs: 62 to 1,454 s each on 8 vCPUs (AMD EPYC, Intel Xeon).", "HSE06 single point, 2 runs (114 atoms): 698 to 828 s each on 16 vCPUs (AMD EPYC).", "ωB97M-V single point, 2 runs (114 atoms): 2,600 to 3,738 s each on 16 vCPUs (AMD EPYC, Intel Xeon)."]}